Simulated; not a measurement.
{"formula": "RbTl2VCl6", "space_group": "R-3", "property": "refractive index and optical absorption", "method": {"name": "r²SCAN+U+rVV10 by independent particles, moved to HSE06's gap, without excitons, local fields, phonons or spin–orbit coupling", "program": "dft", "known_error": "We have no test on magnets, and in our tests on 54 other crystals with direct gaps over 1.2 eV, it missed the refractive index measured below the gap by 3% on average."}, "notes": ["In a magnet one shift for all transitions is crude, and those within an ion's own shell, which colour many such crystals, are missing. If p, d or f levels of Tl form a band edge, spin–orbit coupling mixes them, which can brighten a weak or forbidden transition, though not one that parity forbids, and can shrink the spread between polarisations.", "The onsets share the error of HSE06's gap. In our tests on 44 magnetic insulators of 3d metals, HSE06 missed the measured gap, mostly an edge of absorption, by 0.7 eV on average, and was usually too wide.", "Coordinates of k are in the reciprocal axes of the conventional cell.", "The remaining notes are on the crystal's structure and ground state.", "In our tests on five chlorides and bromides, the gap in r²SCAN with a U was up to 1.5 eV too narrow.", "r²SCAN+U+rVV10 can choose the wrong magnetic order, or give one to a crystal that really has none."], "caution": "Some of these results are doubtful; see the notes after them.", "values": {"refractive_index_at_long_wavelengths": 1.85, "electronic_permittivity": 3.41, "refractive_index_at_589_nm": 1.89, "refractive_index_at_589_nm_by_polarisation": {"across c": 1.89, "along c": 1.91}, "birefringence_at_long_wavelengths": 0.014, "birefringence_at_589_nm": 0.022, "abbe_number": 24, "onset_of_direct_absorption_at_1_per_μm_eV": 3.63, "onset_above_band_gap_eV": 0.82, "onset_of_direct_absorption_at_10_per_μm_eV": 4.84, "direct_absorption_at_589_nm_per_μm": 0, "efficiency_of_an_ideal_solar_cell_0.5_μm_thick_by_direct_absorption_percent": 1.8}, "structure": {"cell": {"a": 7.897, "c": 16.266}, "sites": [["Rb", "3a", 0, 0, 0], ["Tl", "6c", 0, 0, 0.2611], ["V", "3b", 0, 0, 0.5], ["Cl", "18f", 0.0355, 0.2632, 0.5848]], "relaxed_in": "r²SCAN+U+rVV10 (U = 1 eV on V)", "starting_structure": "a calculated one from the Alexandria database"}, "ground_state": {"method": "r²SCAN+U+rVV10", "program": "dft", "energy_above_hull_meV_per_atom": 37, "magnetic_order": "ferromagnetic", "kind_of_order_is_decided_in_this_method": false}, "notes_on_the_results": {"notes": ["Every transition is moved up by 1.39 eV, which makes the least direct gap 2.89 eV, as in HSE06. The band gap in HSE06 is 2.81 eV, and without phonons nothing is absorbed between the two.", "The transition across r²SCAN+U+rVV10's least direct gap, at the zone-boundary point k = (0.5, 0, 0.5), is forbidden or nearly so: its Kane energy 2|p|²/m is under 0.01 eV. No transition at that point up to 3.0 eV higher has a mean Kane energy of 1 eV.", "Direct absorption that is under 1 per μm, but can still matter in a thick piece, begins at the least direct gap of 2.89 eV.", "Some polarisation reaches 1 per μm at 2.92 eV, but from 3.08 to 3.61 eV none does, and only at 3.67 eV do they all. By axis, it is first reached at 3.67 eV across c and 2.92 eV along c. In between, the strongest absorption falls back to 0.00 per μm, at 3.34 eV.", "Up to 10 eV, the mean ε₂, smoothed by 0.1 eV, has peaks of 0.64 at 3.8 eV, 0.41 at 4.2 eV, 0.88 at 4.9 eV and 6.4 at 7.6 eV.", "Sunlight (AM1.5G) offers 3.0 mA/cm² above the band gap of 2.81 eV, of which a film 500 nm thick on a mirror, with no reflection at its front, absorbs 0.8 by direct transitions. With only the radiative loss of a perfect absorber with that gap, a film's efficiency would be 1.8%.", "A weaker band lies below the main absorption, and the onset at 1 per μm may be either's.", "The remaining notes are on the crystal's structure and ground state.", "The magnetic order is undecided, since the lowest states are too close to rank with confidence. The spins lie 7.1 Å or more apart and hardly couple, so they would be paramagnetic at all but the lowest temperatures.", "The gap depends on the order: in r²SCAN+U+rVV10 and on the same k-points, another state, with opposed spins and no net moment, has a gap that is 0.06 eV wider."]}, "run_times": {"this_property": ["HSE06 single point with band energies, 2 runs (10 atoms, 3×3×3 k-mesh, spin-polarised): 26 s (bands at 1 k-point) and 30 s (bands at 3 k-points) on 16 vCPUs.", "r²SCAN+U+rVV10 single point with independent-particle optics (10 atoms, 6×6×6 k-mesh, 103 bands, k·p interpolation between the k-points, spin-polarised): 53 s on 16 vCPUs (Intel Xeon).", "r²SCAN+U+rVV10 single point with independent-particle optics (10 atoms, 6×6×6 k-mesh, 1 k-point for the optics, 22 empty bands, spin-polarised): 42 s on 16 vCPUs (Intel Xeon).", "Together these used 40 vCPU-minutes."]}}